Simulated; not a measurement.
{"formula": "Zr5GaSn3", "space_group": "P6_3/mcm", "property": "surface energy and work function", "of": {"face": "(0 0 0 1)", "terminations": ["Zr3Sn3, with Zr2Ga at 1.47 Å beneath it as cut", "Zr2Ga, with Zr3Sn3 at 1.47 Å beneath it as cut"]}, "method": {"name": "r²SCAN on a slab", "program": "dft", "known_error": "In our r²SCAN tests, work functions were 0.2 eV too low on average and up to 0.7 (37 faces of 16 crystals), and five elements' mean surface energies within 21% of measurement; compounds' are untested."}, "notes": ["The surface stress is rough: in our test on one face of a metal, it went from 0.8 to 1.9 N/m with the mesh and the thickness.", "The cut breaks 21.4 Zr–Zr (2.95 to 3.74 Å), 18.3 Zr–Sn (3.07 to 3.14 Å), 4.6 Sn–Sn (3.52 Å), 4.6 Zr–Ga (2.73 Å) and 1.5 Ga–Ga (2.95 Å) bonds per nm², for the two new faces together.", "The slab's two sides differ, so its energy and stress are their means, and any pair of numbers is in the order of the terminations.", "The slab is bare and stoichiometric. A learned potential (PET-OMat) chose its cut and starting positions, from which r²SCAN relaxed it, with its middle held. A reconstruction may have been missed, and no other thickness was tried.", "The values leave out spin–orbit coupling."], "structure": {"cell": {"a": 8.697, "c": 5.892}, "sites": [["Zr", "4d", "1/3", "2/3", 0], ["Zr", "6g", 0.2647, 0, 0.25], ["Ga", "2b", 0, 0, 0], ["Sn", "6g", 0.6111, 0, 0.25]], "relaxed_in": "r²SCAN", "starting_structure": "a measured one from the Crystallography Open Database", "slab": {"atoms": 36, "thickness_A": 11.8, "surface_cell": {"a": 8.7, "b": 8.7, "gamma": 120.0}}}, "values": {"mean_surface_energy_J_per_m2": 1.73, "work_function_eV": [4.09, 3.2], "mean_tensile_surface_stress_averaged_over_directions_N_per_m": 1.5, "outer_atoms_move_out_from_slab_middle_A": [{"Zr": -0.15, "Sn": 0.07}, {"Zr": -0.17, "Ga": -0.01}]}, "ground_state": {"method": "r²SCAN", "program": "dft", "energy_above_hull_meV_per_atom": 0, "magnetic_order": "none"}, "notes_on_the_results": {"notes": ["Another cut of this face gives 1.7 J/m².", "Another cut of this face gives 1.7 J/m², as the mean of its two sides."]}, "run_times": {"this_property": ["The learned potential PET-OMat, first guess at the structure, which DFT may not use (18 atoms): 11 s on 4 vCPUs (AMD EPYC).", "The learned potential PET-OMat, screening and relaxations of candidate slabs, 3 runs (at most 112 atoms): from 46 s (1 face) to 2.2 min (11 faces) on 16 vCPUs, summing to 4.5 min.", "r²SCAN relaxation in a fixed cell, 6 runs (cell with vacuum): from 34 s (36 atoms, 25 k-points, 5 steps) to 5.4 min (108 atoms, 12 k-points, 6 steps) on 16 vCPUs (AMD EPYC), summing to 15 min.", "r²SCAN single point, 10 runs: from 12 s (18 atoms, 539 k-points) to 5.6 min (108 atoms, 24 k-points, cell with vacuum) on 16 vCPUs (AMD EPYC), summing to 19 min.", "Together these used 10 vCPU-hours.", "These runs were for 6 cuts of its faces together."]}}